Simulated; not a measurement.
{"series": "Ru(chd)(CO)3* → Ru(cyclo[CH2CHCHCHCHCH])(CO)3* + H* (chd is 1,3-cyclohexadiene, C6H8) on Ru(10-15)", "what_changes": "the layer that covers the face", "about": "These values are gathered from the members' own records, and the series may have further members that aren't given here. A pair of members is compared in the methods that have both. The methods disagree on it if two put it in opposite orders, each by more than any stated margin, and it's otherwise too close to tell if one is within that margin. Signs are counted likewise. A percentage is null where the mean size is within the margin. Agreement between methods doesn't show that they're right.", "quantities": [{"quantity": "the top above the free molecule, in eV", "methods_and_checks": ["Plane-wave PAW DFT. rev-vdW-DF2 made the structures and vibrations, from starts that learned potentials proposed, and r²SCAN+rVV10, optB88-vdW and RPBE are single points on those structures. optB88-vdW is close kin to rev-vdW-DF2, so their agreement shows little. RPBE has no dispersion, so it binds large fragments too weakly, to the slab and to each other. A star marks what is adsorbed. Energies are electronic, with no zero-point energy unless they say so. PET-MAD ran with D3 dispersion. A covered cell keeps its whole layer, and no barrier to getting through that is counted. Against 15 barriers of small molecules on Ru, Rh, Ir and NiAl, derived from measurements (three are those of functionals that match molecular beams, one of them RPBE), the mean absolute error was 0.41 eV (46% of the mean size) in rev-vdW-DF2, 0.50 (55%) in r²SCAN+rVV10, 0.35 (39%) in optB88-vdW and 0.16 (18%) in RPBE. On average rev-vdW-DF2 put the 7 from the gas 0.56 eV (77%) too low, the 5 splittings on the surface 0.29 eV (31%) too low and the 3 recombinations 0.28 eV (22%) too high. In rev-vdW-DF2, 29 differences between them of over 0.2 eV (0.87 on average) were 58% off, and 86% had the right sign. So rev-vdW-DF2 missed our pass mark (0.2 eV and 25%, with differences under 50% off and 85% right in sign). RPBE met it. Trends between faces are barely tested. No measured case had a halogen, a precursor or a large ligand, or was on Mo or a silicide. That check is of clean faces. Among spectators only two values were checked, water's binding among O on Ru and CO's barrier to burning among O on Rh (with 0.44 of a layer, against the measured 0.5), and the mean absolute error was 0.18 eV (20% of the mean size) in rev-vdW-DF2, 0.33 (37%) in r²SCAN+rVV10, 0.18 (21%) in optB88-vdW and 0.27 (30%) in RPBE. These are too few for a pass."], "members": [{"member": "none", "r²SCAN+rVV10": -4.88, "optB88-vdW": -3.81, "RPBE": -1.03}, {"member": "chd*, 2 in the cell, or 1.2 a nm² (chd is 1,3-cyclohexadiene, C6H8)", "note": "On the lowest proposed path DFT found no saddle, and its start relaxed straight to the products. Its own record lists doubts.", "r²SCAN+rVV10": -4.26, "optB88-vdW": -3.38, "RPBE": -0.39}, {"member": "CO*, 10 in the cell, or 5.9 a nm²", "note": "Its own record lists doubts.", "r²SCAN+rVV10": -2.84, "optB88-vdW": -2.1, "RPBE": 1.75}, {"member": "NH*, 10 in the cell, or 5.9 a nm²", "note": "Its own record lists doubts. ", "rev-vdW-DF2": -1.37, "r²SCAN+rVV10": -1.8, "optB88-vdW": -1.38, "RPBE": 1.21}, {"member": "O*, 10 in the cell, or 5.9 a nm²", "note": "Its own record lists doubts. ", "rev-vdW-DF2": -1.3, "r²SCAN+rVV10": -1.69, "optB88-vdW": -1.2, "RPBE": 1.66}, {"member": "H*, 20 in the cell, or 11.8 a nm²", "note": "Its own record lists doubts.", "rev-vdW-DF2": -1.74, "r²SCAN+rVV10": -2.22, "optB88-vdW": -1.46, "RPBE": 1.61}]}]}